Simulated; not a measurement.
{"formula": "Sr2PtAu", "space_group": "Amm2", "property": "relaxed structure and formation energy", "method": {"name": "r²SCAN", "program": "our DFT code", "known_error": "On alloys and other crystals with few anions or none in our tests, it missed measured formation enthalpies by 0.05 eV per atom and volumes by 1.5% on average. Its competing phases and elements may have used any of our builds. Put on one zero, their energies agreed within 0.13 meV per atom in nine of ten, but about one magnetic run in fifty ended in another state."}, "notes": ["A learned potential took the relaxation's first steps, and DFT finished it. No distortion of lower symmetry was looked for, except any that an order of spins or orbitals brings, so the crystal may be unstable against one.", "The values with spin–orbit coupling rest on a further run, with no atom moved. All the others leave it out. In our tests on six compounds, our DFT code and VASP differed by 0.01 eV per atom on average in the coupling's effect on the formation energy.", "The hull is built from a list of measured and predicted phases of these elements, in the same method. Most of those were relaxed by a learned potential and then loosely by DFT, which in a few left the potential's cell as it was.", "In our tests the cohesive energies of 22 transition metals missed by 0.4 eV per atom on average, and a compound carries its elements' errors in proportion.", "The states at the Fermi level are averaged over about 0.1 eV.", "A label such as Sr1 counts that element's sites, in the structure's order.", "The formation energy is relative to fcc Sr (ferromagnetic in r²SCAN, unlike the real metal; the moments lower that metal by about 8 meV per Sr atom), fcc Pt and fcc Au."], "structure": {"cell": {"a": 4.58, "b": 4.271, "c": 11.368}, "sites": [["Sr", "2a", 0, 0, 0], ["Sr", "2b", 0.5, 0, 0.2789], ["Pt", "2a", 0, 0, 0.7155], ["Au", "2b", 0.5, 0, 0.5653]], "relaxed_in": "r²SCAN", "before_relaxation": {"source": "a calculated one from the Alexandria database", "space_group": "Amm2", "cell": {"a": 4.647, "b": 4.256, "c": 11.461}, "sites": [["Sr", "2a", 0, 0, 0], ["Sr", "2b", 0.5, 0, 0.2784], ["Pt", "2a", 0, 0, 0.7164], ["Au", "2b", 0.5, 0, 0.564]]}}, "values": {"formation_energy_eV_per_atom": -0.868, "energy_above_hull_meV_per_atom": 8, "cohesive_energy_eV_per_atom": 4.04, "band_gap_eV": 0.0, "states_at_fermi_level_per_eV_per_atom": 0.39, "unenhanced_sommerfeld_coefficient_mJ_per_K2_per_mol_of_atoms": 0.91, "density_g_per_cm3": 8.47, "volume_Å3_per_atom": 27.8, "magnetic_order": "none", "formation_energy_with_spin_orbit_eV_per_atom": -0.833, "band_gap_with_spin_orbit_eV": 0.0, "states_at_fermi_level_with_spin_orbit_per_eV_per_atom": 0.4, "dimensions_of_bonding": 3, "is_polar": true, "nearest_neighbours_Å": {"Pt–Au": 2.86, "Sr–Pt": 3.21, "Sr–Au": 3.22}, "neighbours": {"Sr1": "4 Au at 3.22 Å, 3 Pt (1 at 3.23 and 2 at 3.25 Å) and 6 Sr (2 at 3.91 and 4 at 4.02 Å)", "Sr2": "4 Pt at 3.21 Å, 3 Au (2 at 3.23 and 1 at 3.26 Å) and 6 Sr (2 at 3.91 and 4 at 4.02 Å)", "Pt": "2 Au at 2.86 Å (107° apart) and 7 Sr (4 at 3.21, 1 at 3.23 and 2 at 3.25 Å)", "Au": "2 Pt at 2.86 Å (107° apart) and 7 Sr (4 at 3.22, 2 at 3.23 and 1 at 3.26 Å)"}, "lowest_mixture_of_other_formulas": [{"formula": "SrAu", "space_group": "P2_1/m", "share_of_atoms": 0.5, "formation_energy_eV_per_atom": -0.822, "structure_is_from": "the Materials Project"}, {"formula": "SrPt", "space_group": "P6_3/mmc", "share_of_atoms": 0.5, "formation_energy_eV_per_atom": -0.902, "structure_is_by_analogy": true}], "energy_above_that_mixture_meV_per_atom": -6}, "notes_on_the_results": {"notes": ["The crystal lies 8 meV per atom above another structure of this formula, one from Alexandria in space group P2_1/m. That structure has a formation energy of −0.875 eV per atom and 27.8 Å³ per atom, and is listed with 8 atoms in its primitive cell. On its own mesh of k-points, that structure's gap is zero in r²SCAN.", "No lower state came from starting with parallel spins."]}, "run_times": {"relaxation_and_ground_state": ["The learned potential PET-MAD, first guess at the structure, which DFT may not use (4 atoms): 12 s on 4 vCPUs (AMD EPYC).", "Our DFT code, r²SCAN single point, 4 runs (4 atoms): from 11 s (288 k-points, light settings) to 20 s (288 k-points, spin-polarised, light settings) on 4 vCPUs (Intel Xeon), summing to 63 s.", "Our DFT code, r²SCAN relaxation (4 atoms, 320 k-points, 5 steps): 27 s on 4 vCPUs (Intel Xeon).", "Our DFT code, r²SCAN relaxation (4 atoms, 1,944 k-points, 7 steps): 37 s on 16 vCPUs (Intel Xeon).", "Our DFT code, r²SCAN single point with band energies (4 atoms, 420 k-points, bands at 318 k-points): 37 s on 4 vCPUs (Intel Xeon).", "Our DFT code, r²SCAN single point with density of states (4 atoms, 1,500 k-points): 27 s on 4 vCPUs (AMD EPYC).", "Our DFT code, r²SCAN+SOC single point with density of states (4 atoms, 1,500 k-points): 79 s on 16 vCPUs (Intel Xeon).", "Together these used 42 vCPU-minutes."]}}